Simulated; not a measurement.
{"formula": "NpF5", "space_group": "I4/m", "property": "Mössbauer parameters", "of": {"nucleus": "237Np"}, "method": {"name": "r²SCAN+rVV10", "program": "dft", "known_error": "In our tests its isomer shifts missed 6 measured ones by 6 mm/s on average, of a range of 92."}, "notes": ["The parameters are for atoms at rest. They are calculated with harder PAW data than usual. Velocities are for the γ ray of 59.54 keV. The coupling is eQVzz, for the ground level's tabulated quadrupole moment Q of +3886 mb (Stone, IAEA, INDC(NDS)-0833, 2021).", "The isomer shift is against NpAl₂, from the density at the nucleus by a straight line that is fitted to the measured shifts of 6 sites. So few sites, of which only one is in a metal, make the known error itself unsure. The one of Np(VI) was missed by 16 mm/s when it was left out of the fit. We haven't compared this nucleus's calculated couplings with measured ones.", "Spin–orbit coupling is left out, which can move the gradients at and beside Np. In our tests it moved some heavy elements' by next to nothing, and Bi's in Bi₂Se₃ by over half.", "The gradients are those of the magnetic state, whose order, uneven filling of the orbitals or slight distortion can give a site a gradient or an asymmetry that the structure's symmetry forbids.", "The remaining notes are on the crystal's structure and ground state.", "A partly filled 5f shell has several states in r²SCAN, and a calculation can end in one that is up to 0.1 eV per atom above the lowest, with another gap and another ranking of the magnetic orders.", "The ground state's moments on neptunium are the spins alone, without the orbital moments that spin–orbit coupling brings. The real moments on neptunium, and their order, may be quite different, or they may vanish.", "r²SCAN puts the filled 5f levels of neptunium too high and the empty ones too low, so the real gap may be much wider than r²SCAN's, as it was by 1.5 to 2 eV in our tests of three dioxides.", "r²SCAN+rVV10 can choose the wrong magnetic order, or give one to a crystal that really has none."], "caution": "The crystal's structure or ground state is in some doubt; see the notes after the results.", "structure": {"cell": {"a": 6.332, "c": 4.464}, "sites": [["Np", "2a", 0, 0, 0], ["F", "2b", 0, 0, 0.5], ["F", "8h", 0.1107, 0.2969, 0]], "relaxed_in": "r²SCAN+rVV10", "starting_structure": "a calculated one from the Alexandria database"}, "values": {"sites": {"Np": {"isomer_shift_mm_per_s": -36, "quadrupole_coupling_mm_per_s": null}}}, "ground_state": {"method": "r²SCAN+rVV10", "program": "dft", "energy_above_hull_meV_per_atom": 22, "magnetic_order": "antiferromagnetic"}, "notes_on_the_results": {"notes": ["At Np the calculation gives a quadrupole coupling eQVzz of +33.37 mm/s, from Vzz = +17.1 along c (towards a neighbouring F) and η = 0.04, with Vzz in 10²¹ V/m².", "No quadrupole coupling is given as a value, since the f shell may be partly filled, and this calculation can't be relied on for which of its orbitals are filled.", "No hyperfine field is given, since at Np it usually comes mostly from the 5f electrons' orbital moment, which needs spin–orbit coupling.", "The remaining notes are on the crystal's structure and ground state.", "Learned potentials relaxed some other structures of this formula and put them higher, and DFT didn't calculate them, so one may still be lower.", "In its magnetic order, a distortion strains the crystal by up to 1.3% and shifts atoms by up to 0.02 Å, which is averaged out in the structure that is given."]}, "run_times": {"this_property": ["r²SCAN+rVV10 single point with electric field gradients (12 atoms, 240 k-points, spin-polarised, 800 eV cutoff): 1.7 min on 16 vCPUs (Intel Xeon)."]}}